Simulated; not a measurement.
{"reaction": "SO2Cl2 → SOCl2 + O", "what": "Loss of O from sulfuryl chloride as an atom, in the gas", "about": "Each species is calculated as one uncharged molecule in vacuum, in its lowest form found, whatever its form in a real solid, liquid or vapour. Molecules are chosen to fill series, and some have never been made.", "series": ["Loss of O from MO2Cl2 as an atom, in the gas"], "method": {"program": "The DFT code, in Gaussian basis sets, with all electrons and scalar relativity (X2C).", "structures": "Shapes, conformers and spins were searched with the learned potential OrbMol-v2. The lowest few of each spin were then relaxed in PBE0-D3(BJ), which also gave the harmonic vibrations. That used x2c-TZVPPall on C and H, and the energies' basis on other atoms.", "energies": "Single points on those structures, each with a search for lower electronic states, in x2c-TZVPPall (quadruple zeta from K on) with added diffuse functions, and with no counterpoise correction. Open shells are unrestricted, and so is a singlet where that lowers it. Each species has the spin that is lowest in ωB97M-V, which is the main method. ωB97M(2) is a double hybrid.", "CCSD(T)": "On restricted Hartree–Fock orbitals, in x2c-TZVPPall, plus MP2's change on going to x2c-QZVPPall with added diffuse functions. Hf to Hg instead have cc-pwCVTZ-PP and cc-pwCVQZ-PP, with core potentials. The valence is correlated, with any shells just under it, and the rest is frozen. It isn't extrapolated to a complete basis.", "thermal_terms": "An ideal gas at 1 bar, of rigid rotors with PBE0-D3(BJ)'s unscaled harmonic vibrations. The entropy of modes under about 100 cm⁻¹ is damped by Grimme's formula. Only one conformer counts, so entropies and free energies of floppy molecules are rough. All the methods share these terms, and the spin–orbit shift.", "charges_and_bond_orders": "Intrinsic charges and spin populations come from the DFT code's own form of intrinsic atomic orbitals, and bond orders are Wiberg–Mayer indices in similar orbitals.", "spin_orbit_coupling": "Only degenerate radicals' first-order lowering is counted, from their PBE0 orbitals, or for a free atom from the DFT code's built-in PBE atom."}, "check_against_measurements": "This reaction counts as unchecked, as the check had too few cases like it. On 36 measured main-group bond enthalpies (nearly all to H, halogens or alkyls, and none of them to Ga or In), ωB97M-V is off by a mean of 10 kJ/mol (3.1%), and passes the marks that were set beforehand.", "check_of_the_search": "Of 139 random reactions that were searched again, with 2.5 times the effort and other random starts, 0 of 263 species and 2 of 32 saddles came out over 4 kJ/mol lower. The largest fall in a barrier was 41 kJ/mol (13%). The reaction enthalpies moved by a mean of 0.1 kJ/mol (0.04%). That leaves out 1 whose repeat hadn't ended.", "products_less_reactants": {"enthalpy_at_298_K_kJ_per_mol": {"ωB97M-V": 389.7, "PBE0-D3(BJ)": 390.9, "r²SCAN-D4": 400.8, "ωB97M(2)": 392.1, "CCSD(T)": 386.0}, "agreement": "The 5 values agree on its sign. They span 15 kJ/mol, or 4% of ωB97M-V's.", "its_parts_kJ_per_mol": {"ωB97M-V electronic energy": 399.5, "spin–orbit shift": -0.9, "PBE0-D3(BJ) zero-point energy": -14.3, "heating to 298 K": 5.4}, "PBE0-D3(BJ)_entropy_at_298_K_J_per_mol_K": 157, "ωB97M-V_Gibbs_energy_at_1_bar_kJ_per_mol": {"298 K": 343, "500 K": 311, "700 K": 279}, "D3(BJ)_dispersion's_part_of_PBE0's_value_kJ_per_mol": 3.9}, "the_broken_bond_in_PBE0-D3(BJ)": {"ligand": "O", "distances_Å": {"S–O": 1.416}, "bond_order": 1.25, "relaxed_force_constant_N_per_m": 1140, "ligand's_intrinsic_charge_e": -0.82, "ligand's_Bader_charge_e": -1.28, "electronic_energy_to_part_the_unrelaxed_fragments_kJ_per_mol": 406, "their_relaxation_afterwards_kJ_per_mol": {"the rest": -8, "the ligand": 0}}, "ceilings_on_the_rate": {"method": "A rough ceiling, as no path was searched: the equilibrium constant, times the rate at which the two products would rejoin if every collision of hard spheres 5 Å across did so, and at most kT/h. A barrier to rejoining, a change of spin or the need to line up makes the real rate lower, perhaps by powers of ten. It's the forward rate alone, in the high-pressure limit, so a small molecule at a reactor's pressure can be far slower, and a surface far faster. The rates aren't checked against measurements, and an error of 10 kJ/mol changes one 8-fold at 300 °C. The methods share their entropies, whose error can be tenfold too, and isn't in the spread.", "200 °C": {"log10_of_the_rate_per_s": {"ωB97M-V": -24.8, "PBE0-D3(BJ)": -24.9, "r²SCAN-D4": -26.0, "ωB97M(2)": -25.1, "CCSD(T)": -24.4}, "spread_across_methods_in_powers_of_ten": 1.6, "in_ωB97M-V": {"set_by": "the products' parting", "ΔH_kJ_per_mol": 391, "log10_of_the_prefactor_of_exp(−ΔH/RT)_per_s": 18.4}}, "300 °C": {"log10_of_the_rate_per_s": {"ωB97M-V": -17.3, "PBE0-D3(BJ)": -17.4, "r²SCAN-D4": -18.3, "ωB97M(2)": -17.5, "CCSD(T)": -17.0}, "spread_across_methods_in_powers_of_ten": 1.3, "in_ωB97M-V": {"set_by": "the products' parting", "ΔH_kJ_per_mol": 392, "log10_of_the_prefactor_of_exp(−ΔH/RT)_per_s": 18.4}}, "400 °C": {"log10_of_the_rate_per_s": {"ωB97M-V": -12.0, "PBE0-D3(BJ)": -12.1, "r²SCAN-D4": -12.9, "ωB97M(2)": -12.2, "CCSD(T)": -11.7}, "spread_across_methods_in_powers_of_ten": 1.1, "in_ωB97M-V": {"set_by": "the products' parting", "ΔH_kJ_per_mol": 392, "log10_of_the_prefactor_of_exp(−ΔH/RT)_per_s": 18.4}}}, "species": [{"species": "SO2Cl2", "name": "sulfuryl chloride", "formula": "Cl2O2S", "spin": "singlet", "starts_relaxed": {"by the learned potential": 16, "by DFT, until clearly higher": 3}, "in_PBE0-D3(BJ)": {"bonds_to_the_centre": [{"ligand": "O", "count": 2, "distances_Å": {"S–O": 1.416}, "bond_order": 1.25, "relaxed_force_constant_N_per_m": 1140, "ligand's_intrinsic_charge_e": -0.82}, {"ligand": "Cl", "count": 2, "distances_Å": {"S–Cl": 2.013}, "bond_order": 0.7, "relaxed_force_constant_N_per_m": 253, "ligand's_intrinsic_charge_e": -0.21}], "angles_degrees": {"Cl–S–Cl": [101], "Cl–S–O": [108], "O–S–O": [123]}, "centre's_charge_e": {"intrinsic": 2.06, "Bader": 2.95}, "dipole_moment_D": 1.84, "highest_filled_level_eV": -9.89, "orbital_gap_eV": 6.88, "zero_point_energy_kJ_per_mol": 32.9, "entropy_at_298_K_J_per_mol_K": 311, "strongest_harmonic_infrared_bands_[cm⁻¹,km/mol]": [[360, 3], [573, 95], [596, 291], [1225, 151], [1467, 168]], "atoms_Å": "S 0.000 0.000 0.000; O 0.940 -0.883 -0.584; O 0.255 1.380 0.188; Cl -0.548 -0.771 1.777; Cl -1.725 -0.173 -1.024"}}, {"species": "SOCl2", "name": "thionyl chloride", "formula": "Cl2OS", "spin": "singlet", "starts_relaxed": {"by the learned potential": 16, "by DFT, until clearly higher": 3}, "in_PBE0-D3(BJ)": {"bonds_to_the_centre": [{"ligand": "O", "count": 1, "distances_Å": {"S–O": 1.435}, "bond_order": 1.39, "relaxed_force_constant_N_per_m": 1048, "ligand's_intrinsic_charge_e": -0.76}, {"ligand": "Cl", "count": 2, "distances_Å": {"S–Cl": 2.072}, "bond_order": 0.77, "relaxed_force_constant_N_per_m": 196, "ligand's_intrinsic_charge_e": -0.24}], "angles_degrees": {"Cl–S–Cl": [98], "Cl–S–O": [108]}, "centre's_charge_e": {"intrinsic": 1.25, "Bader": 1.77}, "dipole_moment_D": 1.38, "highest_filled_level_eV": -8.88, "orbital_gap_eV": 6.27, "zero_point_energy_kJ_per_mol": 18.6, "entropy_at_298_K_J_per_mol_K": 307, "strongest_harmonic_infrared_bands_[cm⁻¹,km/mol]": [[289, 4], [353, 7], [470, 187], [511, 70], [1292, 169]], "atoms_Å": "S 0.000 0.000 0.000; O -0.845 0.770 0.867; Cl 0.050 0.951 -1.840; Cl 1.965 0.359 0.552"}}, {"species": "O", "name": "oxygen atom", "formula": "O", "smiles": "[O]", "spin": "triplet", "⟨S²⟩_in_ωB97M-V": 2.004}], "run_times": ["search over shapes, conformers and spins, with the learned potential OrbMol-v2, 2 runs (4 to 5 atoms): 21 to 27 s each on 4 vCPUs (AMD EPYC).", "PBE0-D3(BJ) relaxations and vibrations, in the DFT code, 3 runs (1 to 5 atoms): 5 to 121 s each on 4 vCPUs (AMD EPYC, Intel Xeon).", "single points in four functionals, with PBE0's charges and bond orders, in the DFT code, 3 runs (1 to 5 atoms): 4 to 41 s each on 4 vCPUs (AMD EPYC).", "CCSD(T) in a triple-zeta basis, and MP2 in a quadruple-zeta one, in the DFT code, 2 runs (4 to 5 atoms): 10 to 26 s each on 8 vCPUs (AMD EPYC).", "CCSD(T) in a triple-zeta basis, and MP2 in a quadruple-zeta one, in the DFT code (1 atoms): 4 s on 4 vCPUs (AMD EPYC).", "PBE0-D3(BJ) single points of the two unrelaxed fragments, in the DFT code (4 atoms): 7 s on 4 vCPUs (AMD EPYC)."]}